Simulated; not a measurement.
{"formula": "La3MnAlS7", "space_group": "P6_3", "property": "orbital make-up of the electronic states", "method": {"name": "r²SCAN, with Löwdin's projections of the states", "program": "our DFT code", "known_error": "In our tests on 61 crystals, our DFT code and VASP agreed within 0.05 eV on a centre and 1 point on a share nine times in ten, but another choice of orbitals often changes a share by 10 to 60% of itself, and typically moves a centre by 0.1 eV, or by 0.3 for an early metal's d and 0.7 for a metal's p."}, "notes": ["Our DFT code projects the states on free atoms' orbitals, made orthogonal by Löwdin's method, and our own script averages over energy, so counts and shares are approximate.", "A shell's centre is the mean energy of the middle 80% of its filled states, over all its element's atoms, and its marks are the means around their 10% and 90% points. Its count includes its share of the bonds, so a formally empty shell has one too.", "Energies are from the valence-band top, and states are counted down to −12 eV, or −17 for La 5d, Al 3p and S 3p. A shell may have gaps between its marks, so its centre is a mean and needn't be a level. Weight in a distant band can pull a mark far out, and the centre too.", "The shares of the highest filled and the lowest empty state are means over any states that are degenerate with them. Those within 0.3 eV can differ, since a flatter band nearby can outweigh that state.", "The rest of the states lies in shells that aren't named, such as most elements' outer s, or in no orbital, as between the atoms. Most metals' empty p shells aren't projected on, so their neighbours' counts and shares take in part of that weight.", "The d shell of La is wide enough to take in part of the neighbours' states, so its weight in the filled states can be too high.", "The f shell of La is empty in the free atom, so its count is mixed in from other states, and its weight in the filled states depends much on the projection.", "r²SCAN puts the empty f levels of La too low, so their share of the lowest empty states can be too high.", "The remaining notes are on the crystal's structure and ground state.", "r²SCAN can choose the wrong magnetic order, or give one to a crystal that really has none."], "caution": "The crystal's structure or ground state is in some doubt; see the notes after the results.", "structure": {"cell": {"a": 10.261, "c": 6.063}, "sites": [["La", "6c", 0.1379, 0.3749, 0], ["Mn", "2a", 0, 0, 0.2812], ["Al", "2b", "1/3", "2/3", 0.4196], ["S", "2b", "1/3", "2/3", 0.785], ["S", "6c", 0.087, 0.2332, 0.5392], ["S", "6c", 0.1033, 0.5843, 0.2739]], "relaxed_in": "r²SCAN", "starting_structure": "a calculated one from the Materials Project"}, "values": {"filled_shells": {"La 5d": {"electrons_per_atom": 1.7, "centre_eV": null, "lower_mark_eV": null, "upper_mark_eV": -1.4}, "La 4f": {"electrons_per_atom": 0.2, "centre_eV": -1.84, "lower_mark_eV": -3.7, "upper_mark_eV": -0.7}, "Mn 3d": {"electrons_per_atom": 5.3, "centre_eV": -2.59, "lower_mark_eV": -4.0, "upper_mark_eV": -0.5}, "Al 3p": {"electrons_per_atom": 1.6, "centre_eV": null, "lower_mark_eV": null, "upper_mark_eV": -2.3}, "S 3p": {"electrons_per_atom": 4.8, "centre_eV": -2.46, "lower_mark_eV": -4.3, "upper_mark_eV": -1.1}}, "shares_within_0.3_eV_of_the_valence_band_top_percent": {"S 3p": 56, "Mn 3d": 33, "La 5d": 6, "La 4f": 2, "the rest": 3}, "shares_within_0.3_eV_of_the_conduction_band_bottom_percent": {"Mn 3d": 35, "La 5d": 32, "La 4f": 20, "S 3p": 5, "the rest": 7}, "shares_of_the_highest_filled_state_percent": {"S 3p": 60, "Mn 3d": 29, "La 5d": 5, "La 4f": 3, "the rest": 3}, "shares_of_the_lowest_empty_state_percent": {"Mn 3d": 39, "La 5d": 33, "La 4f": 16, "S 3p": 4, "the rest": 7}}, "ground_state": {"method": "r²SCAN", "program": "our DFT code", "energy_above_hull_meV_per_atom": 0, "magnetic_order": "antiferromagnetic"}, "notes_on_the_results": {"notes": ["Part of La 5d lies far down, among the s bands, which pull its lower mark down to −12.1 eV, and can pull its centre too, which comes out at −3.83 eV, so neither is given as a value.", "Part of Al 3p lies far down, among the s bands, which pull its lower mark down to −13.0 eV, and can pull its centre too, which comes out at −6.75 eV, so neither is given as a value.", "The remaining notes are on the crystal's structure and ground state.", "Without a U, the gap in r²SCAN of a compound with moments on an open d shell can be several times too narrow."]}, "run_times": {"this_property": ["Our DFT code, r²SCAN single point with density of states (24 atoms, 36 k-points, 441-point k-mesh for the density of states, spin-polarised): 4.5 min on 16 vCPUs (Intel Xeon)."]}}